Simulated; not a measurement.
{"formula": "Cr3GaN", "space_group": "P-4m2", "property": "relaxed structure and formation energy", "method": {"name": "r²SCAN", "program": "dft", "known_error": "On magnetic metals in our tests, it missed measured formation enthalpies by 0.08 eV per atom and volumes by 2% on average."}, "notes": ["A learned potential took the relaxation's first steps, and DFT finished it. No distortion of lower symmetry was looked for, except any that an order of spins or orbitals brings, so the crystal may be unstable against one.", "The hull is built from a list of measured and predicted phases of these elements, in the same method. Most of those were relaxed by a learned potential and then loosely by DFT, which in a few left the potential's cell as it was.", "In our tests the cohesive energies of 22 transition metals missed by 0.4 eV per atom on average, and a compound carries its elements' errors in proportion.", "The states at the Fermi level are averaged over about 0.1 eV.", "A label such as Cr1 counts that element's sites, in the structure's order.", "A non-collinear magnetic order, of which none was calculated, may be lower.", "r²SCAN can give a metal moments that are too large, or that the real one lacks, and can choose the wrong order.", "r²SCAN puts the magnetic metals Cr, Fe and Co too low in energy beside many of their compounds, so this crystal's energy above the hull may be too high."], "values": {"formation_energy_eV_per_atom": -0.355, "energy_above_hull_meV_per_atom": 41, "cohesive_energy_eV_per_atom": 3.97, "band_gap_eV": 0.0, "states_at_fermi_level_per_eV_per_atom": 0.48, "unenhanced_sommerfeld_coefficient_mJ_per_K2_per_mol_of_atoms": 1.14, "density_g_per_cm3": 6.35, "volume_Å3_per_atom": 12.54, "magnetic_order": "antiferromagnetic", "kind_of_order_is_decided_in_this_method": true, "net_moment_μB_per_formula_unit": 0.0, "dimensions_of_bonding": 3, "is_polar": false, "nearest_neighbours_Å": {"Cr–N": 1.98, "Cr–Ga": 2.66}, "neighbours": {"Cr1": "2 N at 1.98 Å (180° apart), 8 Cr (4 at 2.66 and 4 at 2.97 Å) and 4 Ga at 2.81 Å", "Cr2": "2 N at 2.00 Å (167° apart), 8 Cr (2 at 2.66, 4 at 2.85 and 2 at 2.97 Å) and 4 Ga (2 at 2.66 and 2 at 2.97 Å)", "Ga": "12 Cr (4 at 2.66, 4 at 2.81 and 4 at 2.97 Å) [cuboctahedron]", "N": "6 Cr (2 at 1.98 and 4 at 2.00 Å) [NCr₆ octahedron, angles 84 to 96°]"}, "shortest_distances_of_other_pairs_Å": {"Ga–Ga": 3.96}, "lowest_mixture_of_other_formulas": [{"formula": "CrGa", "space_group": "P4/mmm", "share_of_atoms": 0.4, "formation_energy_eV_per_atom": -0.126, "structure_is_by_analogy": true}, {"formula": "CrN", "space_group": "Fm-3m", "share_of_atoms": 0.4, "formation_energy_eV_per_atom": -0.862, "structure_is_from": "the Materials Project"}, {"formula": "Cr", "share_of_atoms": 0.2}], "energy_above_that_mixture_meV_per_atom": 41}, "structure": {"cell": {"a": 3.977, "c": 3.963}, "sites": [["Cr", "1a", 0, 0, 0], ["Cr", "2g", 0, 0.5, 0.445], ["Ga", "1b", 0.5, 0.5, 0], ["N", "1d", 0, 0, 0.5]], "relaxed_in": "r²SCAN", "before_relaxation": {"source": "a calculated one from the Materials Project", "space_group": "Pm-3m", "cell": {"a": 3.829}, "sites": [["Cr", "3c", 0, 0.5, 0.5], ["Ga", "1a", 0, 0, 0], ["N", "1b", 0.5, 0.5, 0.5]]}}, "notes_on_the_results": {"notes": ["The crystal's relaxation began in space group Pm-3m with 5 atoms in the primitive cell, and didn't keep that symmetry.", "The formation energy is relative to antiferromagnetic bcc Cr, α-Ga and N₂ molecules.", "Another structure of this formula, one built by analogy with a form of V₃GaN, in space group P2_1/m, lies 18 meV per atom above the crystal."]}, "run_times": {"relaxation_and_ground_state": ["r²SCAN single point, 11 runs: from 3 s (5 atoms, 686 k-points, light settings) to 56 s (10 atoms, 432 k-points, spin-polarised, light settings) on 4 vCPUs (AMD EPYC), summing to 3.4 min.", "r²SCAN single point (10 atoms, 810 k-points, spin-polarised): 33 s on 16 vCPUs (Intel Xeon).", "r²SCAN relaxation (5 atoms, 686 k-points, spin-polarised, 15 steps): 68 s on 4 vCPUs (AMD EPYC).", "r²SCAN relaxation, 2 runs (10 atoms, spin-polarised): 54 s (294 k-points, 6 steps) and 85 s (7×7×7 k-mesh, 7 steps) on 16 vCPUs (Intel Xeon).", "r²SCAN single point with band energies (10 atoms, 810 k-points, bands at 178 k-points, spin-polarised): 37 s on 16 vCPUs (Intel Xeon).", "Together these used 74 vCPU-minutes."]}}